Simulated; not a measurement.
{"formula": "KTlReBr6", "space_group": "P-31c", "property": "magnetic ground state among collinear orders", "method": {"name": "r²SCAN+rVV10", "program": "dft", "known_error": "On insulators without a U in our tests, it told rightly whether a magnet has a net moment or is an antiferromagnet in 124 of 135, missed measured ordered moments by 0.4 μB on average, and gave an order to 9 of 22 that really have none. Its competing phases and elements may have used any of our builds. Put on one zero, their energies agreed within 0.13 meV per atom in nine of ten, but about one magnetic run in fifty ended in another state."}, "notes": ["The moments are spins alone, and a site's is that within a sphere whose radius is about 0.4 of its atom's shortest bond. That holds only a third to three quarters of a 4d or 5d ion's spin.", "The values with spin–orbit coupling rest on a further run, with no atom moved and the spins started along c. All the others leave it out.", "Without a U, the gap in r²SCAN+rVV10 of a compound with moments on an open d shell can be several times too narrow.", "With spin–orbit coupling a gap in r²SCAN+rVV10 is usually too narrow, so it needn't be nearer the real one than the gap without.", "The magnetic orders were compared without spin–orbit coupling, which is strong on Re, and can change which is lowest."], "caution": "Some of these results are doubtful; see the notes after them.", "values": {"magnetic_order": "antiferromagnetic", "kind_of_order_is_decided_in_this_method": true, "net_moment_μB_per_formula_unit": 0.0, "site_moments_μB": {"Re": [1.96, -1.96], "Br": [0.04, -0.04]}, "with_spin_orbit": {"sizes_of_spin_moments_μB": {"Re": 1.9}}, "without_it_on_the_same_k_points": {"sizes_of_spin_moments_μB": {"Re": 1.95}}, "list_of_orders": [{"order": "the ground state's order (spins opposed in all of the Re–Re pairs at 7.46 Å)", "energy_meV_per_magnetic_atom": -10.3}, {"order": "spins opposed in 1/3 of the Re–Re pairs at 7.46 Å", "energy_meV_per_magnetic_atom": -8.6}, {"order": "spins opposed in 2/3 of the Re–Re pairs at 7.46 Å", "energy_meV_per_magnetic_atom": -6.4}, {"order": "spins opposed in half of the Re–Re pairs at 7.46 Å", "energy_meV_per_magnetic_atom": -6.0}, {"order": "parallel spins", "energy_meV_per_magnetic_atom": 0}]}, "structure": {"cell": {"a": 7.769, "c": 11.914}, "sites": [["K", "2c", "1/3", "2/3", 0.25], ["Tl", "2b", 0, 0, 0], ["Re", "2d", "2/3", "1/3", 0.25], ["Br", "12i", 0.0694, 0.4028, 0.627]], "relaxed_in": "r²SCAN+rVV10", "starting_structure": "a calculated one from the Alexandria database"}, "ground_state": {"method": "r²SCAN+rVV10", "program": "dft", "energy_above_hull_meV_per_atom": 90}, "notes_on_the_results": {"notes": ["By their coarse meshes of k-points, the list's energies can be several meV off.", "Spins are opposed in all of the Re–Re pairs at 7.46 Å and in none at 7.77 Å. The spins form alternating (001) layers, 6.0 Å apart. With its spins parallel, the net moment is 3.00 μB per formula unit, which counts the spin outside the spheres too.", "This is the lowest state found from six collinear starts. The list's distances and energies, per Re, are from rougher runs with fewer k-points, on the structure relaxed from parallel spins. With the two compared states relaxed and with the full k-points, this state lies 7.2 meV per Re below parallel spins. The list leaves out the state without moments, which lies at +1360."]}}